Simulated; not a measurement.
{"formula": "Rh2CrGa", "space_group": "Fm-3m", "property": "orbital make-up of the electronic states", "method": {"name": "r²SCAN, with Löwdin's projections of the states", "program": "our DFT code", "known_error": "In our tests on 61 crystals, our DFT code and VASP agreed within 0.05 eV on a centre and 1 point on a share nine times in ten, but another choice of orbitals often changes a share by 10 to 60% of itself, and typically moves a centre by 0.1 eV, or by 0.3 for an early metal's d and 0.7 for a metal's p."}, "notes": ["Our DFT code projects the states on free atoms' orbitals, made orthogonal by Löwdin's method, and our own script averages over energy, so counts and shares are approximate.", "A shell's centre is the mean energy of the middle 80% of its filled states, over all its element's atoms, and its marks are the means around their 10% and 90% points. Its count includes its share of the bonds, so a formally empty shell has one too.", "Energies are from the Fermi level, and states are counted down to −12 eV, or −17 for Cr 3d, Ga 4s and Ga 4p. A shell may have gaps between its marks, so its centre is a mean and needn't be a level. Weight in a distant band can pull a mark far out, and the centre too.", "Densities of states are of both spins, and are converged to about 5%, except beside narrow peaks and in dips. Those at the Fermi level are averaged over about 0.1 eV, so beside a steep edge they take in its tail.", "The rest of the states lies in shells that aren't named, such as most elements' outer s, or in no orbital, as between the atoms. Most metals' empty p shells aren't projected on, so their neighbours' counts and shares take in part of that weight.", "The remaining notes are on the crystal's structure and ground state.", "r²SCAN can give a metal moments that are too large, or that the real one lacks, and can choose the wrong order."], "structure": {"cell": {"a": 6.018}, "sites": [["Rh", "8c", 0.25, 0.25, 0.25], ["Cr", "4a", 0, 0, 0], ["Ga", "4b", 0.5, 0.5, 0.5]], "relaxed_in": "r²SCAN", "starting_structure": "a calculated one from the Open Quantum Materials Database"}, "values": {"filled_shells": {"Rh 4d": {"electrons_per_atom": 8.4, "centre_eV": -3.03, "lower_mark_eV": -5.0, "upper_mark_eV": -1.2}, "Cr 3d": {"electrons_per_atom": 4.8, "centre_eV": -2.18, "lower_mark_eV": -4.8, "upper_mark_eV": -0.6}, "Ga 4s": {"electrons_per_atom": 1.2, "centre_eV": -7.38, "lower_mark_eV": -9.0, "upper_mark_eV": -1.8}, "Ga 4p": {"electrons_per_atom": 2.2, "centre_eV": -4.05, "lower_mark_eV": -6.0, "upper_mark_eV": -1.3}}, "states_at_the_fermi_level_per_eV_per_atom": 0.96, "mean_states_per_eV_per_atom_in_ranges_from_the_fermi_level": {"−1.5 to 0 eV": 0.78, "−0.3 to 0 eV": 0.83, "0 to 0.3 eV": 0.77, "0 to 1.5 eV": 0.59}, "shares_at_the_fermi_level_percent": {"Rh 4d": 55, "Cr 3d": 40, "Ga 4p": 3, "the rest": 2}, "states_at_the_fermi_level_per_eV_per_atom_of_its_element": {"Rh 4d": 1.06, "Cr 3d": 1.52, "Ga 4s": 0.007, "Ga 4p": 0.13}}, "ground_state": {"method": "r²SCAN", "program": "our DFT code", "energy_above_hull_meV_per_atom": 0, "magnetic_order": "antiferromagnetic"}, "notes_on_the_results": {"notes": ["Within 1.5 eV of the Fermi level the density of states, per eV and atom and averaged over about 0.1 eV, is highest (1.60) at −0.85 eV. It stays above half of that from −1.13 to −0.73 eV. Within 1.5 eV of the Fermi level it is lowest (0.038) at −0.40 eV."]}, "run_times": {"this_property": ["Our DFT code, r²SCAN single point with density of states (8 atoms, 10×10×10 k-mesh, 18×18×18 k-mesh for the density of states, spin-polarised): 47 s on 16 vCPUs (AMD EPYC)."]}}